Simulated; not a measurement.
{"property": "formation energy and charge levels of a defect in a 2D semiconductor or insulator", "host": "monolayer GaSe (GaSe type)", "formula": "GaSe", "defect": "Ge on a site of Ga beside a vacancy on a site of Se", "symbol": "Ge_Ga–v_Se", "series": ["Atoms on a site of Ga, beside a vacancy on a site of Se, in monolayer GaSe, with what is put in changing", "Monolayers with Ge on the site of a cation beside a vacancy on the site of an anion, with the host changing"], "method": "Plane-wave PAW DFT in our DFT code, on a free-standing monolayer that repeats only in its plane, with no symmetry and no vibrations. r²SCAN+rVV10 made 74 rough relaxations in a cell of 48 sites at one k-point, from different sites, remade bonds, random moves and net spins, and from the lowest neutral shapes among 120 relaxations in a learned potential. The search had no starts from the learned potential PET-MAD. In 3,051 other cases its starts gave a neutral form over 0.1 eV (4% of a typical gap) below the other first starts' in 1.0%, and such a form of another defect in 2.4%. That test covered only neutral states. r²SCAN+rVV10 relaxed the lowest few at each charge in the main cell of 144 sites at Γ, and HSE06, which has no dispersion here, relaxed the lowest few of those, and each charge's shape at the next. r²SCAN+rVV10 also tried HSE06's lowest. rev-vdW-DF2 relaxed only r²SCAN+rVV10's lowest, or failing that HSE06's. Each of these three functionals has its own lattice, which is held. Forces were brought under 0.025 eV/Å. The charges from −2 to +2 were tried. The screened hybrid is a single point on HSE06's structure. It is r²SCAN with a share of exact exchange that follows the sheet's calculated screening, from 13% at short range to 100% at long range. Spin–orbit coupling is only in the values that name it, which are single points with any moment along the normal. Each listed charge's lowest state in the main cell was tested by our DFT code's search for lower electronic states. A charged cell is corrected to a lone defect by our own form of the dielectric-slab correction (after Komsa and others, Phys. Rev. X 4, 031044), with r²SCAN+rVV10's static polarisabilities and the far atoms' potentials.", "lab_check_and_known_error": "This kind missed its lab check for levels, sites and ionisation energies, and passed it for the type of doping. The levels were measured by tunnelling in Mo and W dichalcogenides on substrates, while these sheets are free, and are themselves uncertain by 0.1 to 0.35 eV. With spin–orbit shifts added, HSE06's one-electron levels missed 21 measured depths by 0.30 eV on average (14% of the gap, against a mark of 10%), mostly by being shallower, and ordered 87% of clearly different pairs rightly. Its charge transition levels missed 12 by 0.29 eV (15%), the screened hybrid's by 0.27 (14%), and both ordered only 55% rightly. HSE06 had the measured type of doping in 24 of 26 cases, and the site, shape or spin in 10 of 14, some of them measured on thicker crystals, and two hosts' ionisation energies missed by 3% on average. Before doubtful measurements were set aside those were 25 of 29, 10 of 15 and, for three hosts, 6%. No formation energy was checked against a measurement. In r²SCAN+rVV10, and mostly in Mo and W dichalcogenides, a cell about twice as large moved formation energies and levels by 0.02 eV on average (under 1% of the mean energy or gap), though a shallow carrier's can move by 0.2. In that functional VASP repeated 49 formation energies to 0.02 eV on average (0.7% of their mean size), and 99 levels to under 0.01 eV (0.3% of the gap). In 59 cases from across this kind, a search with three times the starts found an HSE06 state that was over 0.1 eV lower (4% of a typical gap) at 10 of 195 charges, by up to 0.85 eV, though at none in a Mo or W dichalcogenide.", "definitions": "A defect counts as named while its guests stay near their sites and no other atom leaves its own by most of a bond. Other defects of the same atoms, such as swaps, weren't searched in full. Charge transition levels are thermodynamic, between the lowest shapes and spins found at each charge, and include the weakly screened energy of charging a sheet in vacuum. Of the band gaps, only the screened hybrid's and G₀W₀'s have that energy too, so a level just beyond another method's edge (a negative depth) can be inside a free sheet's gap. The screened hybrid's depths can be a few tenths of an eV too large, as its gap is mostly wider than G₀W₀'s and lacks spin–orbit coupling. A substrate or a dielectric would narrow the gap, and make donors and acceptors shallower. A carrier spreads over the cell if its mean weight on the outer half of the atoms is over 60% of that on all. A charge that is only such a carrier isn't counted, and a method that doesn't hold a charge has no value for its levels. A defect that is positive at mid-gap acts as a donor, and one that is negative as an acceptor, while a neutral one may still be a deep trap. There two charges are given where a level lies within 0.1 eV, and a neutral defect's spread carrier counts as given up. The screening length is 2π times the in-plane polarisability. One-electron levels are Kohn–Sham eigenvalues above that method's valence band, aligned by the far atoms with no charge correction. They're among the ten bands on either side of the last filled one, less those that spread over the cell. Without spin or spin–orbit coupling each holds two electrons. HSE06's solid reservoirs have r²SCAN+rVV10's cells, which are scaled to its own minimum unless they hold layers, chains or molecules. In a limit that is rich in one of the host's elements, the monolayer sets the other's, and no further compound is considered. A method in which the monolayer is unstable against its elements has no such limits. Heights count from the bent sheet, and nearest atoms are in Å from the defect's middle, with z along the normal. Moments are Hirshfeld's. A small v is a vacancy.", "notes": [], "host_values": {"lattice_constants_Å": {"HSE06": [3.776], "r²SCAN+rVV10": [3.751], "rev-vdW-DF2": [3.793]}, "bonds_in_HSE06_Å": {"Ga–Ga": [2.46], "Ga–Se": [2.47]}, "band_gap_eV": {"HSE06": 2.85, "screened hybrid": 3.74, "r²SCAN+rVV10": 2.59, "rev-vdW-DF2": 1.86, "r²SCAN+rVV10 with spin–orbit coupling": 2.57, "G₀W₀ from r²SCAN, on HSE06's structure": 3.68}, "valence_band_from_the_vacuum_eV": {"HSE06": -6.31, "screened hybrid": -6.79, "r²SCAN+rVV10": -6.08, "rev-vdW-DF2": -6.02, "r²SCAN+rVV10 with spin–orbit coupling": -6.06}, "static_screening_length_in_r²SCAN+rVV10_Å": 37.5, "carriers_trapped_by_the_perfect_sheet": {"about": "In the same cells and methods, the sheet with no defect was searched for a pair of holes or of electrons that traps itself, from joined atoms and broken bonds, and in HSE06 for a single carrier, from a few distortions. A positive depth means that they are lower trapped than in the band, and a negative one that the state is metastable. No barrier to trapping was calculated, and none of this was checked against a measurement.", "states": [{"carriers": "two electrons", "structure_in_HSE06": "One Ga lies 0.44 Å inwards and 0.91 Å sideways from a site of Ga, with 2 Ga at 2.42 and 2.65 Å and 2 Se at 2.49 Å. From it, that site's other neighbours are 1 Se at 3.48 Å. One Ga lies 0.45 Å inwards and 0.92 Å sideways from a site of Ga, with 2 Ga at 2.42 and 2.65 Å and 2 Se at 2.48 and 2.50 Å. From it, that site's other neighbours are 1 Se at 3.50 Å. Those two sites are 4.51 Å apart.", "transition": "(0/-2)", "below_the_conduction_band_eV": {"HSE06": -0.55, "screened hybrid": -0.11, "r²SCAN+rVV10": -0.57}}, {"carriers": "a hole", "structure_in_HSE06": "No bond is made or broken. The largest moment is 0.08 μB, on Se.", "transition": "(+1/0)", "above_the_valence_band_eV": {"HSE06": -0.27, "screened hybrid": 0.17}}, {"carriers": "two holes", "structure_in_HSE06": "Of the host's atoms, these have drawn apart: Ga–Ga from 2.46 to 4.26 Å.", "transition": "(+2/0)", "above_the_valence_band_eV": {"HSE06": -0.57, "screened hybrid": -0.21, "r²SCAN+rVV10": -0.91}}]}, "formation_energy_eV_per_formula_unit": {"HSE06": -1.42, "r²SCAN+rVV10": -1.26, "rev-vdW-DF2": -1.06}}, "formation_energy_when_neutral_eV": {"from diamond-structure Ge, solid Ga (Cmce) and solid Se (P3_121)": {"HSE06": 3.98, "r²SCAN+rVV10": 3.85, "rev-vdW-DF2": 3.24}, "on the two limits": "They are lower bounds, since a guest's own compounds with the host's elements may form first, which can raise them by several eV.", "Ga-rich, with Ge from diamond-structure Ge": {"HSE06": 2.56, "r²SCAN+rVV10": 2.59, "rev-vdW-DF2": 2.18}, "Se-rich, with Ge from diamond-structure Ge": {"HSE06": 2.56, "r²SCAN+rVV10": 2.59, "rev-vdW-DF2": 2.18}}, "energy_to_part_it_into_its_two_neutral_defects_eV": {"HSE06": 1.07, "r²SCAN+rVV10": 1.07, "rev-vdW-DF2": 0.86}, "charge_with_the_Fermi_level_at_mid_gap": {"HSE06": "0", "screened hybrid": "0", "r²SCAN+rVV10": "0", "rev-vdW-DF2": "0"}, "charges_stable_within_the_gap": {"HSE06": [1, 0, -1], "screened hybrid": [1, 0, -1, -2]}, "charge_transition_levels": [{"transition": "(+2/+1)", "from_the_vacuum_eV": {"HSE06": -6.98, "screened hybrid": -7.02, "r²SCAN+rVV10": -7.03, "rev-vdW-DF2": -6.96, "r²SCAN+rVV10 with spin–orbit coupling": -7.02}, "above_the_valence_band_eV": {"HSE06": -0.66, "screened hybrid": -0.22, "r²SCAN+rVV10": -0.95, "rev-vdW-DF2": -0.94, "r²SCAN+rVV10 with spin–orbit coupling": -0.96}, "below_the_conduction_band_eV": {"HSE06": 3.51, "screened hybrid": 3.96, "r²SCAN+rVV10": 3.54, "rev-vdW-DF2": 2.8, "r²SCAN+rVV10 with spin–orbit coupling": 3.53}, "notes_on_the_results": {"caution": ["In HSE06 and the screened hybrid the perfect sheet's own level for trapped holes is deeper than this one or within 0.2 eV of it, so in this step the defect holds them little better, if at all."]}}, {"transition": "(+1/0)", "from_the_vacuum_eV": {"HSE06": -5.07, "screened hybrid": -5.16, "r²SCAN+rVV10": -5.18, "rev-vdW-DF2": -5.26, "r²SCAN+rVV10 with spin–orbit coupling": -5.18}, "above_the_valence_band_eV": {"HSE06": 1.25, "screened hybrid": 1.63, "r²SCAN+rVV10": 0.9, "rev-vdW-DF2": 0.76, "r²SCAN+rVV10 with spin–orbit coupling": 0.88}, "below_the_conduction_band_eV": {"HSE06": 1.6, "screened hybrid": 2.1, "r²SCAN+rVV10": 1.69, "rev-vdW-DF2": 1.11, "r²SCAN+rVV10 with spin–orbit coupling": 1.69}}, {"transition": "(0/-1)", "from_the_vacuum_eV": {"HSE06": -4.69, "screened hybrid": -4.77, "r²SCAN+rVV10": -4.69, "rev-vdW-DF2": -4.68, "r²SCAN+rVV10 with spin–orbit coupling": -4.69}, "above_the_valence_band_eV": {"HSE06": 1.62, "screened hybrid": 2.03, "r²SCAN+rVV10": 1.4, "rev-vdW-DF2": 1.34, "r²SCAN+rVV10 with spin–orbit coupling": 1.37}, "below_the_conduction_band_eV": {"HSE06": 1.23, "screened hybrid": 1.71, "r²SCAN+rVV10": 1.19, "rev-vdW-DF2": 0.52, "r²SCAN+rVV10 with spin–orbit coupling": 1.2}}, {"transition": "(-1/-2)", "from_the_vacuum_eV": {"HSE06": -3.32, "screened hybrid": -3.45, "r²SCAN+rVV10": -3.33, "rev-vdW-DF2": -3.49, "r²SCAN+rVV10 with spin–orbit coupling": -3.33}, "above_the_valence_band_eV": {"HSE06": 2.99, "screened hybrid": 3.34, "r²SCAN+rVV10": 2.75, "rev-vdW-DF2": 2.53, "r²SCAN+rVV10 with spin–orbit coupling": 2.73}, "below_the_conduction_band_eV": {"HSE06": -0.15, "screened hybrid": 0.4, "r²SCAN+rVV10": -0.16, "rev-vdW-DF2": -0.67, "r²SCAN+rVV10 with spin–orbit coupling": -0.16}}], "agreement_of_the_methods": "HSE06, r²SCAN+rVV10 and rev-vdW-DF2 agree on the sign of the formation energy from the elements, and span 0.74 eV, or 19% of the largest. HSE06, screened hybrid, r²SCAN+rVV10 and rev-vdW-DF2 agree on its charge at mid-gap. From the vacuum, the 4 functionals' (+2/+1) levels span 0.07 eV, or 2% of HSE06's gap. From the vacuum, the 4 functionals' (+1/0) levels span 0.19 eV, or 7% of HSE06's gap. From the vacuum, the 4 functionals' (0/-1) levels span 0.09 eV, or 3% of HSE06's gap. From the vacuum, the 4 functionals' (-1/-2) levels span 0.17 eV, or 6% of HSE06's gap.", "states": [{"charge": 2, "method": "HSE06", "net_spin_μB": 1, "structure": "One Ge lies 0.10 Å sideways from a site of Ga, with 2 Se at 2.42 Å and 1 Ga at 2.54 Å. A site of Se is empty, and around it Ga–Ga is 4.48 Å, against 3.78 Å in the perfect sheet. The two sites are 2.46 Å apart.", "largest_moments_μB": ["Ge 0.46", "Ga 0.10", "Se 0.06", "Se 0.06"], "Bader_charges_e": ["Ge +0.39"], "one_electron_levels_in_the_gap_eV": {"HSE06": ["1.92: up, empty, 65% on Ga, 30% on Se, 6% on Ge", "2.34: up, empty, 64% on Ga, 29% on Se, 6% on Ge", "2.84: up, empty, 55% on Ga, 41% on Se", "0.85: down, empty, 35% on Ge, 34% on Ga, 31% on Se", "2.06: down, empty, 59% on Ga, 32% on Se, 9% on Ge", "2.40: down, empty, 66% on Ga, 29% on Se, 5% on Ge"], "r²SCAN+rVV10 with spin–orbit coupling": ["0.27: empty", "1.49: empty", "1.58: empty", "1.86: empty", "1.90: empty", "2.39 (×2): empty", "2.44 (×2): empty", "2.48 (×2): empty"]}, "charge_correction_eV": 2.9, "nearest_atoms": ["Ge 0.00 -1.04 1.12", "Se 1.82 -2.18 2.24", "Se -1.82 -2.18 2.24", "Ga 0.00 -1.20 -1.42", "Ga 2.24 2.32 1.04", "Ga -2.24 2.32 1.03", "Se 1.87 4.28 2.36", "Se -1.87 4.28 2.36", "Se 3.76 1.04 2.38", "Se -3.76 1.04 2.37", "Ga 3.81 -1.12 1.17", "Ga -3.81 -1.12 1.17"]}, {"charge": 1, "method": "HSE06", "net_spin_μB": 0, "structure": "One Ge lies 0.46 Å sideways from a site of Ga, with 1 Ga at 2.50 Å and 2 Se at 2.51 Å. A site of Se is empty, and around it Ga–Ga is 4.15 Å, against 3.78 Å in the perfect sheet. The two sites are 2.46 Å apart.", "Bader_charges_e": ["Ge +0.27"], "one_electron_levels_in_the_gap_eV": {"HSE06": ["0.09: filled, 51% on Se, 33% on Ga, 16% on Ge", "2.08: empty, 58% on Ga, 32% on Se, 9% on Ge", "2.29: empty, 56% on Ga, 32% on Se, 12% on Ge"], "r²SCAN+rVV10 with spin–orbit coupling": ["0.03 (×2): filled", "1.62 (×2): empty", "1.75 (×2): empty"]}, "charge_correction_eV": 0.72, "nearest_atoms": ["Ge 0.00 -0.86 1.19", "Se 1.78 -2.29 2.23", "Se -1.78 -2.29 2.23", "Ga 0.00 -1.40 -1.26", "Ga 2.08 1.99 1.04", "Ga -2.08 2.00 1.04", "Se 1.86 4.04 2.33", "Se -1.85 4.04 2.34", "Ga 1.85 -4.55 1.16", "Ga -1.85 -4.55 1.16", "Se -3.74 0.85 2.35", "Se 3.75 0.85 2.35", "Ga 3.78 -1.32 1.16", "Ga -3.78 -1.32 1.16"]}, {"charge": 0, "method": "HSE06", "net_spin_μB": 1, "structure": "One Ge lies 0.05 Å outwards and 0.34 Å sideways from a site of Ga, with 2 Se at 2.50 Å and 1 Ga at 2.53 Å. A site of Se is empty, and around it Ga–Ga is 3.00 Å, against 3.78 Å in the perfect sheet. The two sites are 2.46 Å apart.", "largest_moments_μB": ["Ga 0.16", "Ga 0.16", "Ge 0.14"], "Bader_charges_e": ["Ge +0.33"], "one_electron_levels_in_the_gap_eV": {"HSE06": ["0.01: up, filled, 65% on Se, 35% on Ga", "0.08: up, filled, 54% on Se, 35% on Ga, 11% on Ge", "0.97: up, filled, 50% on Ga, 36% on Se, 14% on Ge", "2.46: up, empty, 54% on Ga, 36% on Se, 10% on Ge", "0.02: down, filled, 65% on Se, 35% on Ga", "0.24: down, filled, 47% on Se, 37% on Ga, 17% on Ge", "1.69: down, empty, 52% on Ga, 35% on Se, 13% on Ge", "2.60: down, empty, 52% on Ga, 36% on Se, 12% on Ge"], "r²SCAN+rVV10 with spin–orbit coupling": ["0.01 (×2): filled", "0.06: filled", "0.16: filled", "0.83: filled", "1.31: empty", "2.06: empty", "2.16: empty", "2.51: empty"]}, "nearest_atoms": ["Ge 0.00 -0.92 1.20", "Ga -1.50 2.01 1.13", "Ga 1.50 2.01 1.13", "Se 1.79 -2.32 2.24", "Se -1.79 -2.32 2.24", "Ga 0.00 -1.32 -1.30", "Se 3.52 0.95 2.28", "Se -3.52 0.95 2.28", "Se -1.83 4.16 2.34", "Se 1.83 4.16 2.34", "Ga 3.73 -1.23 1.16", "Ga -3.73 -1.23 1.16", "Ga 1.86 -4.54 1.14", "Ga -1.86 -4.54 1.14"], "next_states_found": [{"higher_by_eV": {"HSE06": 0.05}, "net_spin_μB": 1, "structure": "One Ge lies 0.87 Å sideways from a site of Ga, with 3 Ga at 2.50 and 2.83 (×2) Å and 2 Se at 2.67 and 2.72 Å. A site of Se is empty, and around it Ga–Ga is 3.76 Å, against 3.78 Å in the perfect sheet. The two sites are 2.46 Å apart."}]}, {"charge": -1, "method": "HSE06", "net_spin_μB": 0, "structure": "One Ge lies 0.07 Å inwards and 1.25 Å sideways from a site of Ga, with 3 Ga at 2.49, 2.52 and 2.61 Å and 1 Se at 2.66 Å. From it, that site's other neighbours are 1 Se at 3.48 Å. A site of Se is empty, and around it Ga–Ga is 3.79 Å, against 3.78 Å in the perfect sheet. The two sites are 2.46 Å apart. The sheet bends by 0.2 Å across the cell.", "Bader_charges_e": ["Ge -0.03"], "one_electron_levels_in_the_gap_eV": {"HSE06": ["0.07 (×2): filled, 63% on Se, 34% on Ga", "0.20: filled, 64% on Se, 32% on Ga", "0.79: filled, 42% on Se, 41% on Ga, 18% on Ge", "2.46: empty, 41% on Ga, 36% on Se, 22% on Ge"], "r²SCAN+rVV10 with spin–orbit coupling": ["0.04 (×2): filled", "0.08 (×2): filled", "0.20 (×2): filled", "0.78 (×2): filled", "2.03 (×2): empty"]}, "charge_correction_eV": 0.73, "nearest_atoms": ["Ge -0.16 0.09 1.10", "Se -1.60 -1.83 2.25", "Ga 1.87 1.72 1.16", "Ga 0.02 -0.86 -1.19", "Ga -1.91 1.90 0.92", "Se 2.03 -2.22 2.51", "Se 1.87 4.06 2.25", "Ga -1.67 -4.18 1.29", "Se -1.79 4.09 2.19", "Ga -3.67 -1.07 1.19", "Ga 2.03 -4.30 1.39", "Ga 1.91 2.10 -1.31", "Ga 3.85 -1.24 1.35", "Se 3.86 1.00 2.40", "Ga -1.92 2.22 -1.51"], "next_states_found": [{"higher_by_eV": {"HSE06": 0.03}, "net_spin_μB": 0, "structure": "One Ge lies 0.09 Å outwards and 0.28 Å sideways from a site of Ga, with 2 Se at 2.51 Å and 1 Ga at 2.54 Å. A site of Se is empty, and around it Ga–Ga is 2.61 Å, against 3.78 Å in the perfect sheet. The two sites are 2.46 Å apart. Of the host's atoms, these have drawn together: Ga–Ga from 3.78 to 2.61 Å."}, {"higher_by_eV": {"HSE06": 0.07}, "net_spin_μB": 0, "structure": "One Ge lies 0.06 Å inwards and 1.24 Å sideways from a site of Ga, with 3 Ga at 2.49 and 2.55 (×2) Å. From it, that site's other neighbours are 2 Se at 3.03 and 3.05 Å. A site of Se is empty, and around it Ga–Ga is 3.81 Å, against 3.78 Å in the perfect sheet. The two sites are 2.46 Å apart. The sheet bends by 0.1 Å across the cell."}]}, {"charge": -2, "method": "HSE06", "net_spin_μB": 1, "structure": "One Ge lies 0.99 Å inwards and 0.79 Å sideways from a site of Se, with 3 Ga at 2.50 (×2) and 2.53 Å. A site of Ga is empty, and around it Ga–Se is 4.16 Å, against 4.22 Å in the perfect sheet and Se–Se is 3.85 Å, against 3.78 Å in the perfect sheet. The two sites are 2.46 Å apart. The sheet bends by 0.2 Å across the cell.", "largest_moments_μB": ["Ge 0.42", "Ga 0.07", "Ga 0.07", "Se 0.06", "Se 0.06"], "Bader_charges_e": ["Ge -0.09"], "one_electron_levels_in_the_gap_eV": {"HSE06": ["0.04: up, filled, 62% on Se, 34% on Ga", "0.26: up, filled, 65% on Se, 34% on Ga", "0.33: up, filled, 62% on Se, 32% on Ga, 6% on Ge", "0.84: up, filled, 44% on Se, 40% on Ga, 16% on Ge", "1.51: up, filled, 34% on Ga, 34% on Se, 32% on Ge", "0.11: down, filled, 60% on Se, 35% on Ga, 5% on Ge", "0.29: down, filled, 66% on Se, 32% on Ga", "0.39: down, filled, 61% on Se, 30% on Ga, 8% on Ge", "0.99: down, filled, 42% on Se, 41% on Ga, 17% on Ge", "2.53: down, empty, 39% on Ga, 31% on Se, 30% on Ge"], "r²SCAN+rVV10 with spin–orbit coupling": ["0.06: filled", "0.10: filled", "0.28 (×2): filled", "0.35: filled", "0.40: filled", "0.87: filled", "0.98: filled", "1.47: filled", "2.18: empty"]}, "charge_correction_eV": 2.92, "nearest_atoms": ["Ge 0.00 0.20 1.42", "Ga 0.00 -0.82 -0.90", "Ga 1.86 1.84 1.09", "Ga -1.86 1.84 1.08", "Se 1.93 -2.22 2.52", "Se -1.93 -2.22 2.52", "Se -1.85 4.10 2.25", "Se 1.85 4.10 2.25", "Ga 1.90 -4.34 1.44", "Ga -1.90 -4.34 1.44", "Ga -3.75 -1.23 1.35", "Ga 3.75 -1.23 1.35", "Se -3.82 1.02 2.37", "Se 3.82 1.02 2.37"]}], "lowest_neutral_shapes_of_the_search": [{"method": "r²SCAN+rVV10, roughly, in the small cell", "above_the_lowest_eV": 0.0, "net_spin_μB": 1, "structure": "One Ge lies 0.07 Å outwards and 0.38 Å sideways from a site of Ga, with 2 Se at 2.50 and 2.52 Å and 1 Ga at 2.51 Å. A site of Se is empty, and around it Ga–Ga is 3.00 Å, against 3.75 Å in the perfect sheet. The two sites are 2.46 Å apart."}, {"method": "r²SCAN+rVV10, roughly, in the small cell", "above_the_lowest_eV": 0.06, "net_spin_μB": 1, "structure": "One Ge lies 0.86 Å sideways from a site of Ga, with 3 Ga at 2.48, 2.80 and 2.83 Å and 2 Se at 2.66 and 2.79 Å. A site of Se is empty, and around it Ga–Ga is 3.70 Å, against 3.75 Å in the perfect sheet. The two sites are 2.45 Å apart."}, {"method": "r²SCAN+rVV10, roughly, in the small cell", "above_the_lowest_eV": 0.61, "net_spin_μB": 1, "structure": "One Ge lies 0.38 Å inwards and 0.74 Å sideways from a site of Ga, with 2 Se at 2.41 Å and 1 Ga at 2.47 Å. A site of Se is empty, and around it Ga–Ga is 2.68 Å, against 3.75 Å in the perfect sheet. The two sites are 2.45 Å apart. Of the host's atoms, these have drawn together: Ga–Ga from 3.75 to 2.68 Å."}], "run_times": ["r²SCAN+rVV10 single point in our DFT code (48 atoms): 17 s on 4 vCPUs (AMD EPYC).", "r²SCAN+rVV10 rough relaxations of the search, up to eight in turn, in our DFT code, 16 runs (47 atoms): 100 to 1,441 s each on 4 vCPUs (AMD EPYC 9755).", "relaxations with a learned potential, and not DFT (47 atoms): 5 s on one shared H100.", "r²SCAN+rVV10 single point in our DFT code, 7 runs (143 to 144 atoms): 64 to 313 s each on 16 vCPUs (AMD EPYC, AMD EPYC 9755).", "r²SCAN+rVV10 relaxation in our DFT code, 8 runs (143 atoms): 154 to 547 s each on 16 vCPUs (AMD EPYC 9755, Intel Xeon 6975P-C, Intel Xeon Platinum 8375C, Intel Xeon Platinum 8488C).", "HSE06 single point in our DFT code (144 atoms): 14 s on one H200.", "HSE06 relaxation in our DFT code, 17 runs (143 atoms): 15 to 40 s each on one H100.", "HSE06 search for a lower electronic state in our DFT code, 7 runs (143 atoms): 43 to 62 s each on one H100.", "r²SCAN+rVV10 search for a lower electronic state in our DFT code, 7 runs (143 atoms): 387 to 786 s each on 16 vCPUs (AMD EPYC 9755).", "screened hybrid single point in our DFT code (144 atoms): 48 s on one H200.", "screened hybrid single point with a search for a lower electronic state in our DFT code, 5 runs (143 atoms): 63 to 157 s each on one H100.", "rev-vdW-DF2 single point in our DFT code (144 atoms): 47 s on 16 vCPUs (AMD EPYC).", "rev-vdW-DF2 relaxation with a search for a lower electronic state in our DFT code, 5 runs (143 atoms): 150 to 656 s each on 16 vCPUs (AMD EPYC 9755, Intel Xeon 6975P-C).", "r²SCAN+rVV10 spin–orbit single point in our DFT code (144 atoms): 16 s on one H200.", "r²SCAN+rVV10 spin–orbit single point with a search for a lower electronic state in our DFT code, 5 runs (143 atoms): 17 to 54 s each on one H100."]}